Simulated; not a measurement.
{"formula": "Ba4N2F", "space_group": "R-3m", "property": "relaxed structure and formation energy", "method": {"name": "r²SCAN+rVV10", "program": "dft", "known_error": "On layered crystals in our tests, it missed measured formation enthalpies by 0.08 eV per atom and volumes by 1.9% on average. Its competing phases and elements may have used one too. Put on one zero, their energies agreed within 0.13 meV per atom in nine of ten, but about one magnetic run in fifty ended in another state."}, "notes": ["A learned potential took the relaxation's first steps, and DFT finished it. No distortion of lower symmetry was looked for, except any that an order of spins or orbitals brings, so the crystal may be unstable against one.", "The hull is built from a list of measured and predicted phases of these elements, in the same method. Most of those were relaxed by a learned potential and then loosely by DFT, which in a few left the potential's cell as it was.", "The states at the Fermi level are averaged over about 0.1 eV.", "A label such as Ba1 counts that element's sites, in the structure's order.", "The formation energy is relative to bcc Ba, N₂ molecules and F₂ molecules.", "Our list of phases has no other structure of this formula, so none was compared."], "values": {"formation_energy_eV_per_atom": -1.434, "energy_above_hull_meV_per_atom": 0, "cohesive_energy_eV_per_atom": 4.2, "band_gap_eV": 0.0, "states_at_fermi_level_per_eV_per_atom": 0.33, "unenhanced_sommerfeld_coefficient_mJ_per_K2_per_mol_of_atoms": 0.77, "density_g_per_cm3": 5.12, "volume_Å3_per_atom": 27.64, "magnetic_order": "none", "dimensions_of_bonding": 2, "is_polar": false, "nearest_neighbours_Å": {"Ba–N": 2.72, "Ba–F": 2.89}, "neighbours": {"Ba1": "3 N at 2.72 Å [BaN₃, with angles of 93°]", "Ba2": "3 N at 2.75 Å and 3 F at 2.89 Å [BaN₃F₃ octahedron]", "N": "6 Ba (3 at 2.72 and 3 at 2.75 Å)", "F": "6 Ba at 2.89 Å"}, "shortest_distances_of_other_pairs_Å": {"Ba–Ba": 3.77}, "lowest_mixture_of_other_formulas": [{"formula": "Ba2NF", "space_group": "R-3m", "share_of_atoms": 0.571, "formation_energy_eV_per_atom": -2.027, "structure_is_from": "the Materials Project"}, {"formula": "Ba2N", "space_group": "R-3m", "share_of_atoms": 0.429, "formation_energy_eV_per_atom": -0.637, "structure_is_from": "the Materials Project"}], "energy_above_that_mixture_meV_per_atom": -3}, "structure": {"cell": {"a": 3.966, "c": 42.612}, "sites": [["Ba", "6c", 0, 0, 0.1118], ["Ba", "6c", 0, 0, 0.2918], ["N", "6c", 0, 0, 0.4105], ["F", "3a", 0, 0, 0]], "relaxed_in": "r²SCAN+rVV10", "before_relaxation": {"source": "a guess, made by putting other elements into another crystal's structure, and relaxing or resizing it with learned potentials", "space_group": "R-3m", "cell": {"a": 3.989, "c": 42.382}, "sites": [["Ba", "6c", 0, 0, 0.114], ["Ba", "6c", 0, 0, 0.2901], ["N", "6c", 0, 0, 0.4127], ["F", "3a", 0, 0, 0]]}}, "notes_on_the_results": {"notes": ["Through its 3 N, Ba1 shares edges with 3 Ba, and corners with 9 Ba (Ba–N–Ba 93 to 179°). Through its 3 N and 3 F, Ba2 shares edges with 12 Ba, and corners with 6 Ba (Ba–N/F–Ba 179 to 180°).", "The strongest bonds, judged by their lengths, form layers, and the shortest contact between those is Ba–Ba at 5.21 Å.", "The relaxed crystal is itself among the listed phases, one built by analogy with a form of Ba₄N₂Br.", "The relaxation ended with a net 0.12 μB in its cell of 7 atoms, which counts as only a trace, so the final run had no spin."]}, "run_times": {"relaxation_and_ground_state": ["The learned potential PET-MAD, first guess at the structure, which DFT may not use (7 atoms): 12 s on 4 vCPUs (AMD EPYC).", "r²SCAN+rVV10 single point, 3 runs (7 atoms): from 7 s (196 k-points, light settings) to 10 s (196 k-points, spin-polarised, light settings) on 4 vCPUs (AMD EPYC), summing to 25 s.", "r²SCAN+rVV10 relaxation, 2 runs (7 atoms): 12 s (578 k-points, 3 steps) and 14 s (200 k-points, spin-polarised, 6 steps) on 16 vCPUs (AMD EPYC).", "r²SCAN+rVV10 single point with band energies (7 atoms, 256 k-points, bands at 148 k-points): 11 s on 16 vCPUs (AMD EPYC).", "Together these used 12 vCPU-minutes."]}}